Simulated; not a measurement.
{"formula": "BaAu2SnSe4", "space_group": "I222", "property": "second-order optical susceptibility", "method": {"name": "r²SCAN perturbation theory to third order, for the electrons at low frequency with the ions held, on the structure from r²SCAN+rVV10", "program": "The DFT code, with our own scripts for the figures over directions", "known_error": "In our tests on CdTe, ZnGeP₂, GaAs and ZnO, whose gaps in r²SCAN are under 1.5 eV, the largest entries were 1.2, 1.2, 1.35 and 3.2 times those measured with infrared light (ZnO's by Zu et al., arXiv:2304.14532), and a smaller entry was far rougher."}, "notes": ["The response has local fields but no excitons, and keeps r²SCAN's own gap, which is about 0.8 eV on its k-mesh, though a mesh can miss the band edges.", "d is half of χ⁽²⁾, in Voigt's notation with x, y and z along a, b and c. Symmetry, and Kleinman's at low frequency, gives the entries that aren't listed, and all change sign in the inverted crystal.", "A powder's d is Kurtz and Perry's root mean square over orientations, which ignores phase matching. The largest d is a size, without its sign.", "The values leave out spin–orbit coupling."], "caution": "The crystal's structure or ground state is in some doubt; see the notes after the results.", "structure": {"cell": {"a": 6.83, "b": 8.052, "c": 8.375}, "sites": [["Ba", "2a", 0, 0, 0], ["Au", "4j", 0, 0.5, 0.1757], ["Sn", "2c", 0, 0, 0.5], ["Se", "8k", 0.2136, 0.1829, 0.3209]], "relaxed_in": "r²SCAN+rVV10", "starting_structure": "a calculated one, made by putting other elements into a structure from the Materials Project or the Crystallography Open Database and relaxing it with the learned potential PET-OMat"}, "values": {"powder_d_pm_per_V": 20.1, "largest_d_with_pump_and_harmonic_polarised_alike_pm_per_V": 27.5, "light_polarised_for_that_d": "at θ = 55° from z and φ = 45° from x", "d_pm_per_V": {"d14": -23.8}, "refractive_indices_for_light_polarised": {"along a": 2.941, "along b": 2.72, "along c": 2.507}, "miller_ratio_pm_per_V": 0.075}, "ground_state": {"method": "r²SCAN+rVV10", "program": "dft", "energy_above_hull_meV_per_atom": 22, "magnetic_order": "none"}, "notes_on_the_results": {"notes": ["Miller's ratio is the powder's d over the cube of the mean linear susceptibility. The run bounds its own numerical error at 0.01 pm/V in an entry of d.", "The remaining notes are on the crystal's structure and ground state.", "The crystal lies 22 meV per atom above another structure of this formula, one built by analogy with a form of BaAu₂SnS₄, in space group C222_1.", "At its size, the gap in r²SCAN+rVV10 is typically 20 to 40% too narrow, by our tests, and can be under half the real one."]}, "run_times": {"this_property": ["r²SCAN DFPT Raman tensors and χ⁽²⁾ with their ground state (8 atoms, 4×4×4 k-mesh, 7×7×7 k-mesh for the density and further k-points of its own for the field's response): 3.9 min on 16 vCPUs (AMD EPYC)."]}}